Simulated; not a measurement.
{"formula": "LaAg2CuF8", "space_group": "P-1", "property": "band gap", "method": {"name": "HSE06, without phonons or spin–orbit coupling", "program": "our DFT code", "known_error": "In our tests HSE06 and r²SCAN disagreed on which magnets are half-metals, as on Co₂MnSi and Co₂FeSi, and we have no test of one spin's gap against measurement."}, "notes": ["HSE06 exaggerates a metal's splitting of the spins, and can make a half-metal of one that really has no such gap, or no moments.", "The calculation keeps the crystal's symmetry, so it could miss a gap that needs orbitals or charges to order, or atoms to pair.", "The remaining notes are on the crystal's structure and ground state.", "Without a U, r²SCAN can turn an insulating oxide or halide with moments into a metal.", "r²SCAN can give a metal moments that are too large, or that the real one lacks, and can choose the wrong order."], "values": {"band_gap_eV": 0.0, "gap_of_one_spin_eV": 4.55, "sizes_of_the_largest_moments_within_atomic_spheres_μB": {"Cu": 0.79, "Ag": 0.33}}, "structure": {"cell": {"a": 4.09, "b": 5.287, "c": 8.056, "alpha": 88.76, "beta": 89.77, "gamma": 87.23}, "sites": [["Ag", "2i", 0.4669, 0.4899, 0.2727], ["La", "1a", 0, 0, 0], ["Cu", "1b", 0, 0, 0.5], ["F", "2i", 0.0407, 0.3531, 0.8143], ["F", "2i", 0.0481, 0.1367, 0.288], ["F", "2i", 0.3591, 0.7601, 0.4723], ["F", "2i", 0.4995, 0.7683, 0.9421]], "relaxed_in": "r²SCAN", "starting_structure": "a calculated one from the Alexandria database"}, "ground_state": {"method": "r²SCAN", "program": "our DFT code", "energy_above_hull_meV_per_atom": 82, "band_gap_eV": 0.0, "magnetic_order": "ferrimagnetic", "kind_of_order_is_decided_in_this_method": false}, "repeats": [{"of": "relaxation and ground state", "report": ["VASP relaxed LaAg₂CuF₈ again in r²SCAN, from our DFT code's structure but with its own starting spins, with VASP's own PAW files and energies of the elements. Our DFT code's values are in brackets.", "It has space group P-1, with a = 4.086 Å (4.090 Å), b = 5.288 Å (5.287 Å), c = 8.054 Å (8.056 Å), α = 88.78° (88.76°), β = 89.76° (89.77°), γ = 87.19° (87.23°), and no atom shifted by more than 0.007 Å within the cell.", "Formation energy: −2.432 eV per atom (−2.420).", "Volume: 14.48 Å³ per atom (14.50).", "Gap in HSE06: 0.00 eV (0.00).", "Gap in r²SCAN: 0.00 eV (0.00).", "Net moment: 0.00 μB per formula unit (0.00).", "Largest site moment: 0.70 μB (0.70).", "Magnetism: ferrimagnetic, with no net moment. The moments within atomic spheres, whose radii are about 0.4 of each atom's shortest bond and so grow with it, are Ag −0.30, Cu 0.70, F1 −0.05, F2 0.05, F4 −0.04 μB.", "This is the lowest state found from 20 collinear starts. On the structure relaxed from parallel spins, rougher runs with fewer k-points give the states these energies in meV per Cu, by the share of pairs that are opposed: none of Ag–Ag at 3.68 Å, all of Ag–Cu at 3.70 Å, all at 3.73 Å and all of Ag–Ag at 4.41 Å, −23; this order (none of Ag–Ag at 3.68 Å, all of Ag–Cu at 3.70 Å, all at 3.73 Å and none of Ag–Ag at 4.41 Å), −20; none of Ag–Ag at 3.68 Å, all of Ag–Cu at 3.70 Å, none at 3.73 Å and all of Ag–Ag at 4.41 Å, −1.4; parallel, 0; all of Ag–Ag at 3.68 Å, all of Ag–Cu at 3.70 Å, none at 3.73 Å and none of Ag–Ag at 4.41 Å, +0.1. With each relaxed and with the full k-points, this state lies 29 meV per Cu below parallel spins. The order that is lowest in the list ends 2.9 meV per Cu above this one. The list leaves out further states, from −1.1 up."], "run_times": {"this_calculation": ["The learned potential PET-OMat, finite-difference Hessian to precondition DFT's relaxation, 3 runs: from 14 s (12 atoms) to 16 s (24 atoms) on 4 vCPUs (AMD EPYC), summing to 45 s."]}}, {"of": "a hybrid functional", "report": ["VASP repeated HSE06 on the ground state's structure, at the same band edges, and found no gap. It is a half-metal in HSE06: the spin of the negative moments has a gap of 4.59 eV, with the Fermi level about 1.5 eV above the gap's lower edge. Those edges are corrected for its coarser k-mesh, from a run of our DFT code on that mesh.", "Moments in HSE06: Ag 0.33 (0.30 before), Cu 0.80 (0.70 before) μB, with a net moment of 0.00 μB per formula unit. This run's coarser k-mesh can itself move a metal's moments by about 0.05 μB."], "run_times": {"this_calculation": ["Our DFT code, HSE06 single point with band energies (12 atoms, 12 k-points, bands at 4 k-points, spin-polarised): 21 s on 16 vCPUs (AMD EPYC)."]}}], "notes_on_the_results": {"notes": ["It is a half-metal in HSE06: the spin of the negative moments has a gap of 4.55 eV, with the Fermi level about 1.5 eV above the gap's lower edge.", "In r²SCAN it is a half-metal too.", "The remaining notes are on the crystal's structure and ground state.", "The ground state's Fermi level lies about 0.2 eV below a gap of about 1.2 eV, with 1 hole between them for every 12 atoms."]}, "run_times": {"this_property": ["Our DFT code, HSE06 single point with band energies, 2 runs (12 atoms, 96 k-points, bands at 11 k-points, spin-polarised): 78 to 80 s each on 16 vCPUs (AMD EPYC).", "Our DFT code, PBEsol+U single point, 2 runs (12 atoms, 18 k-points, spin-polarised): 8 to 9 s each on 4 vCPUs (AMD EPYC).", "Our DFT code, PBEsol+U search for the lowest filling of the orbitals (12 atoms, 18 k-points, spin-polarised, light settings): 12 s on 4 vCPUs (AMD EPYC).", "Together these used 44 vCPU-minutes."]}}